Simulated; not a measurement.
{"step": "CF4* → CF3* + F*", "face": "Rh(100)", "about": "Part of a network of reactions for the thermal atomic layer deposition of Rh on itself. The slab was cut from the crystal at rev-vdW-DF2's lattice (a = 3.811 Å), and is 7.6 Å thick, with its lowest 60% of atoms held. In rev-vdW-DF2 its surface energy is 14% above that of the lowest face that was tried, (111). In rev-vdW-DF2's tests of this slab with Cl, CO and an adatom, a finer k-mesh than the energies' moved an energy of adsorption by up to 0.01 eV (0.6%), a wider cell (where the site was the same) by 0.007 eV (0.4%), and more held layers by 0.02 eV (1.1%), where the percentages are of those energies' mean size.", "method": "Plane-wave PAW DFT in our DFT code. rev-vdW-DF2 made the structures and vibrations, from starts that learned potentials proposed, and r²SCAN+rVV10, optB88-vdW and RPBE are single points on those structures. optB88-vdW is close kin to rev-vdW-DF2, so their agreement shows little, and RPBE has no dispersion, so it binds large fragments too weakly. A star marks what is adsorbed. Each fragment is alone in its cell on a clean face, where a film that grows is crowded and rough. Energies are electronic, with no zero-point energy unless they say so. The slab is Rh80, with its lowest 48 atoms held, in a cell of 1.16 nm² by 25 Å, with a dipole correction. Its k-mesh is 2×2 shifted for structures and 3×3 for energies, which are extrapolated from a Gaussian smearing of 0.2 eV. Each energy had a search for lower electronic states. rev-vdW-DF2's also tested for a magnet, and the other methods have spin only where it found one. Wavenumbers are with the slab held still, so by the reduced mass the stretch of a bond to one of its atoms is too low, by up to about half where that atom is much the lighter. Reactants and products are each at their lowest found, and apart, from runs that aren't among those timed here. Free molecules and solids were relaxed in rev-vdW-DF2 too, in cells and meshes of their own, and each method has one cutoff for them and the slab. Atoms count as bonded within 1.22 times the sum of their covalent radii plus 0.1 Å, and hollows of different stacking aren't told apart.", "search": "The learned potential PET-MAD began 18 scans and 40 guesses with the bonds half made, and refined the lowest, which it also tried at 24 other places. Another learned potential climbed from 32 copies of the lowest tops. DFT tried 3 of the lowest paths, and a lower one may exist. Moves between sites and conformers are taken to be faster than the step. One calculator jumped between all these structures, which is the likely cause of any warning on its trajectory's energy.", "known_errors": ["Against 15 barriers of small molecules on Ru, Rh, Ir and NiAl, derived from measurements (three are those of functionals that match molecular beams, one of them RPBE), the mean absolute error was 0.41 eV (46% of the mean size) in rev-vdW-DF2, 0.50 (55%) in r²SCAN+rVV10, 0.35 (39%) in optB88-vdW and 0.16 (18%) in RPBE. On average rev-vdW-DF2 put the 7 from the gas 0.56 eV (77%) too low, the 5 splittings on the surface 0.29 eV (31%) too low and the 3 recombinations 0.28 eV (22%) too high. In rev-vdW-DF2, 29 differences between them of over 0.2 eV (0.87 on average) were 58% off, and 86% had the right sign. So rev-vdW-DF2 missed our pass mark (0.2 eV and 25%, with differences under 50% off and 85% right in sign). RPBE met it. Trends between faces are barely tested. No measured case had a halogen, a precursor or a large ligand, or was on Mo or a silicide.", "A random 162 steps were searched again on PET-MAD alone, about three times as hard and from another seed. In rev-vdW-DF2 its top was over 0.1 eV lower (about 14% of a typical barrier) in 24, and that much higher in 11. Only 10 of the lower ones were converged saddles that lead to the products, and those were at most 0.5 eV lower.", "As a test of the program alone, VASP made r²SCAN+rVV10 single points on the same structures for 1099 steps of smaller fragments without spin. Its barriers differed from our DFT code's by a mean 0.004 eV (0.6% of their mean size), and by at most 0.03."], "outcome": "The top is a saddle that was converged on DFT's forces, with a negative curvature along its mode. DFT relaxations from its two sides gave the structures before and after it. Those could stop at 0.05 eV/Å, so either may be a shelf and no true minimum.", "top_above_the_reactants_eV": {"rev-vdW-DF2": 1.77, "r²SCAN+rVV10": 1.73, "optB88-vdW": 1.7, "RPBE": 1.86, "range": "0.16 eV, 9% of their mean size (0.07 eV without RPBE)"}, "top_above_the_free_molecule_eV": {"rev-vdW-DF2": 1.62, "r²SCAN+rVV10": 1.49, "optB88-vdW": 1.47, "RPBE": 1.94, "range": "0.47 eV, 29% of their mean size (0.15 eV without RPBE)", "signs": "agree"}, "reaction_energy_eV": {"rev-vdW-DF2": -0.43, "r²SCAN+rVV10": -0.64, "optB88-vdW": -0.52, "RPBE": 0.04, "range": "0.68 eV, 167% of their mean size (0.21 eV without RPBE)", "signs": "differ, but only by RPBE's"}, "rates": {"about": "By transition-state theory, at kT/h over the highest in free energy of the top and the two sides, with no tunnelling, diffusion or count of equivalent paths. Where two fragments meet, a constant is per site, and is to be multiplied by both coverages. The adsorbate's atoms vibrate harmonically on a rigid slab, with imaginary modes and those under 50 cm⁻¹ raised to that, which understates the entropy of what is loosely bound.", "°C": [200, 300, 400], "forward": {"rev-vdW-DF2_zero_point_change_to_the_top_eV": -0.1, "rev-vdW-DF2_prefactor_over_the_top_at_300_°C_per_s": "1.4e+13", "log10_rate_constant_per_s": {"rev-vdW-DF2": [-4.8, -1.6, 0.7], "r²SCAN+rVV10": [-4.3, -1.2, 1.0], "optB88-vdW": [-4.0, -0.9, 1.2], "RPBE": [-5.8, -2.4, 0.0], "range": [1.8, 1.5, 1.2], "range_without_RPBE": [0.8, 0.7, 0.5]}}, "backward": {"rev-vdW-DF2_zero_point_change_to_the_top_eV": -0.01, "rev-vdW-DF2_prefactor_over_the_top_at_300_°C_per_s": "5.9e+13", "log10_rate_constant_per_s": {"rev-vdW-DF2": [-9.6, -5.5, -2.6], "r²SCAN+rVV10": [-11.3, -6.9, -3.8], "optB88-vdW": [-9.7, -5.6, -2.7], "RPBE": [-5.5, -2.1, 0.3], "range": [5.8, 4.8, 4.1], "range_without_RPBE": [1.7, 1.4, 1.2]}}, "from_the_gas": {"about": "Of an ideal gas that is trapped at every collision, and then either leaves or takes this step, on 15 sites a nm².", "collisions_per_site_and_s_at_10_Pa": [8600.0, 7800.0, 7200.0], "log10_chance_per_collision": {"rev-vdW-DF2": [-18.3, -15.1, -12.9], "r²SCAN+rVV10": [-16.9, -14.0, -11.9], "optB88-vdW": [-16.7, -13.8, -11.8], "RPBE": [-21.6, -17.9, -15.2], "range": [4.9, 4.1, 3.4], "range_without_RPBE": [1.6, 1.3, 1.1]}}}, "in_rev-vdW-DF2": {"apart": {"CF4*": "no bond to the slab", "F*": "F to 2 Rh", "CF3*": "C to 1 Rh"}, "along_the_path": {"before": {"eV_against_the_top_on_the_structures_mesh": -1.75, "parting_C2–F4_Å": 1.34, "bonded": "no bond to the slab"}, "top": {"eV_against_the_top_on_the_structures_mesh": 0.0, "parting_C2–F4_Å": 2.27, "bonded": "F to 2 Rh"}, "after": {"eV_against_the_top_on_the_structures_mesh": -1.78, "parting_C2–F4_Å": 2.63, "bonded": "C to 1 Rh; F to 2 Rh"}}, "at_the_top": {"bonds_to_the_slab_Å": {"F4–Rh(s)": [2.15, 2.15]}, "own_bonds_Å": {"F1–C2": 1.32, "C2–F3": 1.32, "C2–F5": 1.32}, "bader_charge_e": -0.5, "bader_charges_e": {"F1": -0.62, "C2": 1.97, "F3": -0.62, "F4": -0.62, "F5": -0.61}, "work_function_eV": {"clean": 5.37, "with_it": 5.34}, "d_band_centre_of_the_bonded_atoms_when_clean_eV": -1.69, "moment_of_the_cell_μB": 0.8, "largest_move_of_a_slab_atom_Å": 0.08, "wavenumbers_cm-1": "76i 5 11 15 54 59 101 176 242 490 490 656 906 1204 1211", "structure_Å": "F1 0.00 0.00 4.02; C2 0.22 1.29 3.83; F3 -0.89 2.00 3.92; F4 0.93 1.51 1.68; F5 1.17 1.76 4.62; Rh(s) -0.48 1.52 0.05; Rh(s) 2.34 1.52 0.06"}}, "notes": ["No barrier was sought between the gas and its adsorbed state."], "doubts": ["Some of these results are doubtful; see the notes after them."], "notes_on_the_results": {"doubts": ["The top had the program's warning on its electronic state: unconfirmed state."]}, "run_times": ["a search for a fragment's poses with the learned potential PET-MAD (85 atoms): 772 s on 16 vCPUs (Intel Xeon).", "a search for a step's saddles with the learned potential PET-MAD (85 atoms): 1,814 s on 16 vCPUs (AMD EPYC).", "rev-vdW-DF2 search for a saddle and its ends in our DFT code, with the learned potential PET-MAD choosing the steps, 3 runs (85 atoms): 1,192 to 2,282 s each on 16 vCPUs (AMD EPYC, Intel Xeon).", "rev-vdW-DF2 relaxation of a slab in our DFT code (80 atoms): 67 s on 16 vCPUs (Intel Xeon).", "rev-vdW-DF2 single point on a slab in our DFT code, with a search for lower electronic states, 4 runs (80 to 85 atoms): 36 to 617 s each on 16 vCPUs (AMD EPYC).", "r²SCAN+rVV10 single point on a slab in our DFT code, with a search for lower electronic states, 3 runs (80 to 85 atoms): 157 to 5,102 s each on 16 vCPUs (AMD EPYC, Intel Xeon).", "optB88-vdW single point on a slab in our DFT code, with a search for lower electronic states, 3 runs (80 to 85 atoms): 129 to 1,131 s each on 16 vCPUs (Intel Xeon).", "RPBE single point on a slab in our DFT code, with a search for lower electronic states, 3 runs (80 to 85 atoms): 153 to 340 s each on 16 vCPUs (AMD EPYC, Intel Xeon).", "searches for saddles and their ends with a learned potential, and not DFT (85 atoms): 22 s on one shared H100.", "rev-vdW-DF2 force constants of an adsorbate by finite differences in our DFT code, 2 runs (85 atoms): 1,186 to 3,513 s each on 16 vCPUs (Intel Xeon)."]}